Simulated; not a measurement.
{"formula": "C44H26", "space_group": "P-1", "property": "electric field gradients and quadrupole couplings", "method": {"name": "r²SCAN+rVV10", "program": "dft", "known_error": "In our tests on 74 crystals, 83 quadrupole couplings of various elements lay typically 10% from the measured ones, and within 25% four times in five, though small ones can be far off."}, "notes": ["The gradients are for atoms at rest. Vzz is the tensor's principal value of largest size. A coupling is the size of eQVzz/h, for the isotope's tabulated quadrupole moment Q (Stone, IAEA, INDC(NDS)-0833, 2021). A site's number counts its element's sites in the structure's order.", "Our tests had no ²H. Where water or a CH₃, NH₃ or NH₄ group turns, a measured coupling is an average, and can be far smaller."], "caution": "The crystal's structure or ground state is in some doubt; see the notes after the results.", "values": {"sites": {"C1": {"Vzz_1e21_V_per_m2": 2.69, "asymmetry": 0.36}, "C2": {"Vzz_1e21_V_per_m2": 2.81, "asymmetry": 0.19}, "C3": {"Vzz_1e21_V_per_m2": 2.59, "asymmetry": 0.07}, "C4": {"Vzz_1e21_V_per_m2": 2.5, "asymmetry": 0.03}, "C5": {"Vzz_1e21_V_per_m2": 2.77, "asymmetry": 0.39}, "C6": {"Vzz_1e21_V_per_m2": 2.8, "asymmetry": 0.38}, "C7": {"Vzz_1e21_V_per_m2": 3.0, "asymmetry": 0.14}, "C8": {"Vzz_1e21_V_per_m2": 2.65, "asymmetry": 0.04}, "C9": {"Vzz_1e21_V_per_m2": 2.34, "asymmetry": 0.42}, "C10": {"Vzz_1e21_V_per_m2": 2.65, "asymmetry": 0.44}, "C11": {"Vzz_1e21_V_per_m2": 2.78, "asymmetry": 0.16}, "C12": {"Vzz_1e21_V_per_m2": 2.87, "asymmetry": 0.18}, "C13": {"Vzz_1e21_V_per_m2": 2.78, "asymmetry": 0.15}, "C14": {"Vzz_1e21_V_per_m2": 2.85, "asymmetry": 0.18}, "C15": {"Vzz_1e21_V_per_m2": 2.68, "asymmetry": 0.32}, "C16": {"Vzz_1e21_V_per_m2": 2.75, "asymmetry": 0.2}, "C17": {"Vzz_1e21_V_per_m2": 2.85, "asymmetry": 0.13}, "C18": {"Vzz_1e21_V_per_m2": 2.55, "asymmetry": 0.32}, "C19": {"Vzz_1e21_V_per_m2": 2.77, "asymmetry": 0.19}, "C20": {"Vzz_1e21_V_per_m2": 2.93, "asymmetry": 0.12}, "C21": {"Vzz_1e21_V_per_m2": 2.58, "asymmetry": 0.39}, "C22": {"Vzz_1e21_V_per_m2": 2.79, "asymmetry": 0.12}, "H1": {"Vzz_1e21_V_per_m2": 2.86, "asymmetry": 0.07, "Vzz_axis": "towards a neighbouring C", "isotope": "2H", "quadrupole_coupling_size_MHz": 0.198, "highest_NQR_line_MHz": 0.152}, "H2": {"Vzz_1e21_V_per_m2": 2.86, "asymmetry": 0.06, "Vzz_axis": "towards a neighbouring C", "isotope": "2H", "quadrupole_coupling_size_MHz": 0.198, "highest_NQR_line_MHz": 0.151}, "H3": {"Vzz_1e21_V_per_m2": 2.87, "asymmetry": 0.07, "Vzz_axis": "towards a neighbouring C", "isotope": "2H", "quadrupole_coupling_size_MHz": 0.198, "highest_NQR_line_MHz": 0.152}, "H4": {"Vzz_1e21_V_per_m2": 2.88, "asymmetry": 0.06, "Vzz_axis": "towards a neighbouring C", "isotope": "2H", "quadrupole_coupling_size_MHz": 0.199, "highest_NQR_line_MHz": 0.152}, "H5": {"Vzz_1e21_V_per_m2": 2.89, "asymmetry": 0.07, "Vzz_axis": "towards a neighbouring C", "isotope": "2H", "quadrupole_coupling_size_MHz": 0.2, "highest_NQR_line_MHz": 0.153}, "H6": {"Vzz_1e21_V_per_m2": 2.86, "asymmetry": 0.07, "Vzz_axis": "towards a neighbouring C", "isotope": "2H", "quadrupole_coupling_size_MHz": 0.198, "highest_NQR_line_MHz": 0.152}, "H7": {"Vzz_1e21_V_per_m2": 2.84, "asymmetry": 0.07, "Vzz_axis": "towards a neighbouring C", "isotope": "2H", "quadrupole_coupling_size_MHz": 0.196, "highest_NQR_line_MHz": 0.15}, "H8": {"Vzz_1e21_V_per_m2": 2.89, "asymmetry": 0.07, "Vzz_axis": "towards a neighbouring C", "isotope": "2H", "quadrupole_coupling_size_MHz": 0.2, "highest_NQR_line_MHz": 0.154}, "H9": {"Vzz_1e21_V_per_m2": 2.89, "asymmetry": 0.07, "Vzz_axis": "towards a neighbouring C", "isotope": "2H", "quadrupole_coupling_size_MHz": 0.2, "highest_NQR_line_MHz": 0.153}, "H10": {"Vzz_1e21_V_per_m2": 2.9, "asymmetry": 0.06, "Vzz_axis": "towards a neighbouring C", "isotope": "2H", "quadrupole_coupling_size_MHz": 0.201, "highest_NQR_line_MHz": 0.153}, "H11": {"Vzz_1e21_V_per_m2": 2.92, "asymmetry": 0.07, "Vzz_axis": "towards a neighbouring C", "isotope": "2H", "quadrupole_coupling_size_MHz": 0.201, "highest_NQR_line_MHz": 0.155}, "H12": {"Vzz_1e21_V_per_m2": 2.89, "asymmetry": 0.07, "Vzz_axis": "towards a neighbouring C", "isotope": "2H", "quadrupole_coupling_size_MHz": 0.2, "highest_NQR_line_MHz": 0.153}, "H13": {"Vzz_1e21_V_per_m2": 2.88, "asymmetry": 0.07, "Vzz_axis": "towards a neighbouring C", "isotope": "2H", "quadrupole_coupling_size_MHz": 0.199, "highest_NQR_line_MHz": 0.153}}}, "structure": {"cell": {"a": 7.841, "b": 8.61, "c": 10.649, "alpha": 99.08, "beta": 90.6, "gamma": 113.99}, "sites": [["C", "2i", 0.0138, 0.1384, 0.3349], ["C", "2i", 0.0128, 0.4886, 0.7931], ["C", "2i", 0.0359, 0.4139, 0.2852], ["C", "2i", 0.0436, 0.7702, 0.7455], ["C", "2i", 0.067, 0.6952, 0.2398], ["C", "2i", 0.1336, 0.2227, 0.4411], ["C", "2i", 0.1397, 0.5761, 0.9001], ["C", "2i", 0.1626, 0.5015, 0.3951], ["C", "2i", 0.1713, 0.8536, 0.8546], ["C", "2i", 0.189, 0.7791, 0.3448], ["C", "2i", 0.2098, 0.4062, 0.4763], ["C", "2i", 0.2159, 0.7544, 0.9302], ["C", "2i", 0.2405, 0.6853, 0.426], ["C", "2i", 0.2478, 0.1199, 0.0165], ["C", "2i", 0.2623, 0.0431, 0.8935], ["C", "2i", 0.3296, 0.4946, 0.5866], ["C", "2i", 0.3381, 0.2967, 0.0572], ["C", "2i", 0.3612, 0.7676, 0.537], ["C", "2i", 0.3746, 0.1511, 0.8141], ["C", "2i", 0.4043, 0.6734, 0.6166], ["C", "2i", 0.4514, 0.4057, 0.9782], ["C", "2i", 0.469, 0.3275, 0.8561], ["H", "2i", 0.0263, 0.766, 0.1784], ["H", "2i", 0.0407, 1.0012, 0.6897], ["H", "2i", 0.174, 0.1506, 0.5015], ["H", "2i", 0.1618, 0.0395, 0.0805], ["H", "2i", 0.1773, 0.5021, 0.9595], ["H", "2i", 0.2478, 0.9191, 0.3694], ["H", "2i", 0.3161, 0.8197, 1.0129], ["H", "2i", 0.3183, 0.3489, 0.1525], ["H", "2i", 0.3628, 0.4206, 0.6487], ["H", "2i", 0.393, 0.0957, 0.7192], ["H", "2i", 0.4174, 0.9073, 0.5616], ["H", "2i", 0.4397, 0.5964, 0.2076], ["H", "2i", 0.4952, 0.74, 0.7033]], "relaxed_in": "r²SCAN+rVV10", "starting_structure": "a measured one from the Crystallography Open Database"}, "ground_state": {"method": "r²SCAN+rVV10", "program": "dft", "energy_above_hull_meV_per_atom": 141, "magnetic_order": "none"}, "notes_on_the_results": {"notes": ["The remaining notes are on the crystal's structure and ground state.", "In our tests on crystals of molecules, so narrow a gap in r²SCAN+rVV10 was typically 25 to 40% narrower than HSE06's, which may itself be too narrow."]}, "run_times": {"this_property": ["r²SCAN+rVV10 single point with electric field gradients (70 atoms, 75 k-points): 25 s on 16 vCPUs (AMD EPYC)."]}}